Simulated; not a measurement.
{"formula": "MnRhIrPt", "space_group": "Pmmm", "property": "Bader charges", "method": {"name": "r²SCAN, with Bader's analysis of the density", "program": "our DFT code", "known_error": "In our tests on over 100 crystals, our DFT code's and VASP's mean charges of an element differed by 0.01 e in the median, and by about 0.3 e at most, in perchlorates, where our DFT code's match a calculation with all the electrons."}, "notes": ["A Bader charge is not an oxidation state: in a salt it's usually smaller, and in an alloy it also counts how the atoms share the space.", "Our own script averages the atoms' charges, and gives any maximum of the density on a bond between two like atoms of a non-metal or metalloid to those atoms.", "Electrons between the atoms, as in an electride, count as an atom's unless the density has a maximum there.", "The values leave out spin–orbit coupling.", "The remaining notes are on the crystal's structure and ground state.", "r²SCAN can give a metal moments that are too large, or that the real one lacks, and can choose the wrong order."], "values": {"mean_charges_e": {"Mn": 1.04, "Rh": -0.1, "Ir": -0.4, "Pt": -0.54}, "mean_basin_volumes_Å3": {"Mn": 9.3, "Rh": 14.2, "Ir": 16.5, "Pt": 16.6}}, "structure": {"cell": {"a": 3.826, "b": 3.826, "c": 3.873}, "sites": [["Mn", "1a", 0, 0, 0], ["Rh", "1d", 0.5, 0, 0.5], ["Ir", "1f", 0.5, 0.5, 0], ["Pt", "1g", 0, 0.5, 0.5]], "relaxed_in": "r²SCAN", "starting_structure": "a calculated one from the Alexandria database"}, "ground_state": {"method": "r²SCAN", "program": "our DFT code", "energy_above_hull_meV_per_atom": 78, "magnetic_order": "antiferromagnetic"}, "run_times": {"this_property": ["Our DFT code, r²SCAN single point with Bader charges (8 atoms, 800 k-points, spin-polarised): 34 s on 16 vCPUs (AMD EPYC)."]}}